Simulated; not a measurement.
{"formula": "TlVAsO6", "space_group": "C2", "property": "band gap", "method": {"name": "HSE06, without phonons or spin–orbit coupling", "program": "dft", "known_error": "In our tests on seven magnetic oxides of Ti or V, HSE06's gap was 0.9 to 2.2 eV wider than the measured one."}, "notes": ["Whether the gap is direct is judged in the zone of the magnetic cell, which is 4 times as large as the crystal's primitive cell and folds its bands.", "Spin–orbit coupling, which is left out, may narrow this gap.", "In our tests on 202 insulators with thallium, it took 0.15 eV off the gap in the median, and up to 1.0.", "HSE06 can hold up moments and open a false gap in a compound that is really a metal, as many with one d electron or a mixed valence are.", "HSE06 with spin–orbit coupling isn't set up here for magnets.", "The remaining notes are on the crystal's structure and ground state.", "The ground state's band edges weren't searched for again with spin–orbit coupling, so its gap with that may be too wide. The ground state's two gaps alone don't show whether spin–orbit coupling has inverted the bands.", "Without a U, r²SCAN can turn an insulating oxide or halide with moments into a metal.", "r²SCAN can give a metal moments that are too large, or that the real one lacks, and can choose the wrong order."], "caution": "The crystal's structure or ground state is in some doubt; see the notes after the results.", "values": {"band_gap_eV": 1.68, "gap_type": "indirect", "least_direct_gap_eV": 2.1, "band_gap_with_spin_orbit_eV": null, "sizes_of_the_largest_moments_within_atomic_spheres_μB": {"V": 0.78}}, "structure": {"cell": {"a": 4.922, "b": 8.757, "c": 4.721, "beta": 91.16}, "sites": [["Tl", "2a", 0, 0, 0], ["V", "2b", 0, 0.3374, 0.5], ["As", "2b", 0, 0.6623, 0.5], ["O", "4c", 0.1276, 0.5022, 0.285], ["O", "4c", 0.1803, 0.8064, 0.2864], ["O", "4c", 0.1971, 0.1793, 0.2799]], "relaxed_in": "r²SCAN", "starting_structure": "a calculated one from the Alexandria database"}, "ground_state": {"method": "r²SCAN", "program": "dft", "energy_above_hull_meV_per_atom": 83, "band_gap_eV": 0.0, "band_gap_with_spin_orbit_eV": 0.06, "magnetic_order": "antiferromagnetic", "kind_of_order_is_decided_in_this_method": false}, "notes_on_the_results": {"notes": ["The structure was relaxed as a metal's, since r²SCAN leaves it no gap.", "The remaining notes are on the crystal's structure and ground state.", "The magnetic order is undecided, since the lowest states are too close to rank with confidence."]}, "run_times": {"this_property": ["HSE06 single point with band energies, 2 runs (36 atoms, 45 k-points, spin-polarised): 4.5 min (bands at 5 k-points) and 5.9 min (bands at 9 k-points) on 32 vCPUs (Intel Xeon)."]}}